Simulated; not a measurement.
{"material": "amorphous SiO₂/largely crystalline HfO₂ with an oxide layer of 50% Ag and 50% Ge", "family": "dipole layers between amorphous silica and largely crystalline hafnia", "design": {"dopant": "Ag", "codopant": "Ge", "share": 50}, "added_cations_1e14_per_cm2": {"Ag": 3.63, "Ge": 3.63}, "method": "Learned potentials made this structure. NEP89 quenched the two films, and PET-MAD relaxed them, and then, with every mass set to 25 u, melted the middle of the stack at 5000 K, held it at 3200 K for 4.5 ps, cooled it to 1400 K in 9 ps and then to 100 K, and relaxed it. r²SCAN at 500 eV (PAW, Γ point, dipole correction) then relaxed it for up to 12 steps, towards 0.12 eV/Å. Atoms tagged 0 stayed where the potentials put them, and those tagged 2 moved as one body. The undoped stacks' and crystalline oxides' values were calculated beforehand in the DFT code, with the same PAW files. A threshold shift is the vacuum step of a blank, which is the same stack with a layer of HfO₂, less this stack's.", "check_against_measurements": "This method missed its check: for six elements, differences between mean shifts were 0.32 V off, where 0.25 was allowed and predicting no change gives 0.44. That supports a large change's direction, and not its size. The other quantities are unchecked. No measured shift was compared for Ag. No measured shift was compared for Ge.", "limits": "There is no silicon channel, gate metal or fixed charge, and the layer was put at the interface by hand. The potentials have no explicit long-range electrostatics. PET-MAD's energies favour large dipoles more than r²SCAN's do, so it probably exaggerates differences between layers. The slab's free faces can set its gap. The melt's height is fixed by an assumed volume for each oxide, which the added thickness mostly repeats.", "note": "This is one small glass. Its step scatters from glass to glass by 0.6 to 1.2 V, depending on the layer, so only the mean of many is a prediction. A state's shares are as the DFT code divides it among the atoms, and another division would give other shares.", "zero_of_the_shifts": "The blank only adds HfO₂ to HfO₂, which should shift nothing, yet its vacuum step lies 0.26 ± 0.05 V from that of the stack with no layer, for an unknown cause. So the zero of these shifts is unsure by about that much, and those from the blank were mostly more negative than the measured ones.", "threshold_shift_of_all_cells_V": {"mean": -0.768, "standard_error": 0.079, "cells": 123, "mean_from_the_stack_with_no_layer": -0.512}, "r2SCAN": {"vacuum_step_hafnia_less_silica_eV": -0.391, "slab_gap_eV": 2.878, "highest_filled_state_shares": {"O": 0.5, "Si": 0.0, "Hf": 0.03, "Ag": 0.47, "Ge": 0.0}, "lowest_empty_state_shares": {"O": 0.49, "Si": 0.02, "Hf": 0.05, "Ag": 0.35, "Ge": 0.08}, "threshold_shift_V": -1.554, "largest_force_left_eV_per_angstrom": 0.105, "dopants": {"Ag": {"effective_coordination_number": 3.17, "oxygen_bond_angstrom": 2.355, "share_of_its_oxygens_on_Si": 0.23, "share_of_its_oxygens_on_Hf": 0.69}, "Ge": {"effective_coordination_number": 3.96, "oxygen_bond_angstrom": 1.752, "share_of_its_oxygens_on_Si": 0.14, "share_of_its_oxygens_on_Hf": 0.79}}, "Si_O_Si_bridges": 44, "oxygens_on_one_Si": 8, "O_O_bonds": 0}, "structure_from_the_learned_potentials": {"cell_angstrom": [10.5, 10.5, 29.0], "elements": "O O O O O Si Si O Si Si Si Si O O O O O O Si O O O Si O Si Si O Si Si O O O O O O Si O O O O Si O O O O Si Si Si O O O Si Si Si O O O O O O O Si O O O Si O O Si Si O O Hf Hf O Hf Hf O Hf O O O O O Hf O O O O Hf O O Hf Hf Hf Hf Hf O Hf O O Hf Hf O O O O O O O O Hf O O Hf O Hf O O O O O Hf O O Hf O O O O O Hf O O O O Hf O Hf O O O Hf O O O Ag Ag O O O O Ge Ge Ag O Ge O O Ag O Ge", "tags": "111000101010110100111100010011000101110011101011010100111101110001110000212121122211121111122121111122212111222222222221211111122122211121121222111111111111111111", "positions_angstrom": [[8.958, 2.031, 11.668], [1.639, 7.686, 10.132], [8.36, 0.202, 13.29], [3.056, 2.138, 5.336], [9.836, 2.84, 7.629], [6.588, 8.017, 8.586], [6.581, 6.09, 11.234], [6.633, 6.939, 7.381], [2.989, 8.242, 9.463], [5.746, 5.693, 6.893], [5.48, 3.202, 11.4], [9.728, 3.36, 6.074], [9.374, 10.072, 10.446], [3.284, 0.034, 12.137], [7.892, 8.933, 8.431], [8.038, 5.542, 11.728], [4.562, 0.267, 6.503], [6.863, 2.815, 7.569], [9.288, 9.505, 8.92], [1.692, 3.66, 11.286], [6.516, 2.279, 12.226], [6.587, 7.13, 9.954], [1.737, 2.535, 6.17], [1.404, 1.349, 7.246], [3.181, 6.99, 6.749], [0.335, 7.061, 9.406], [0.522, 5.616, 8.578], [4.098, 9.515, 7.37], [6.775, 8.266, 12.953], [5.807, 9.439, 12.291], [2.936, 9.624, 8.522], [5.341, 8.984, 8.259], [10.031, 4.957, 6.2], [10.351, 6.141, 13.045], [1.696, 6.51, 6.348], [9.181, 6.648, 12.04], [3.992, 8.433, 10.703], [3.602, 8.322, 13.4], [3.284, 7.019, 8.384], [5.412, 4.876, 8.255], [1.963, 0.598, 12.896], [0.365, 1.676, 9.77], [5.781, 4.743, 11.016], [1.871, 3.975, 6.938], [4.153, 3.297, 12.303], [6.883, 3.196, 5.974], [0.562, 4.981, 13.965], [2.55, 3.444, 12.573], [3.531, 8.483, 6.247], [0.489, 5.376, 15.56], [0.426, 2.668, 5.214], [4.202, 9.171, 12.138], [5.512, 3.273, 8.369], [0.095, 1.511, 8.201], [10.329, 8.317, 8.494], [8.34, 7.99, 12.468], [9.787, 6.876, 10.572], [2.182, 4.66, 13.667], [6.562, 4.777, 5.844], [7.874, 2.31, 14.46], [0.605, 0.58, 12.058], [10.001, 0.998, 10.992], [9.449, 0.382, 8.104], [4.343, 6.039, 6.169], [8.344, 2.953, 5.366], [7.903, 1.742, 12.924], [5.351, 2.638, 9.853], [5.969, 6.916, 12.474], [0.892, 5.282, 7.04], [4.426, 1.811, 6.127], [4.299, 2.592, 7.55], [5.72, 2.302, 5.279], [7.404, 1.827, 23.356], [0.643, 2.847, 19.6], [2.151, 0.684, 23.776], [0.523, 8.003, 19.646], [3.904, 1.834, 23.356], [3.995, 1.107, 17.983], [7.589, 8.262, 16.262], [2.148, 5.937, 23.784], [0.401, 3.087, 21.777], [9.151, 8.377, 23.725], [7.479, 1.416, 18.399], [2.345, 1.857, 19.939], [4.276, 1.594, 19.946], [5.656, 0.683, 23.779], [1.391, 10.007, 14.02], [2.089, 9.508, 20.124], [8.423, 3.343, 17.065], [8.91, 10.409, 18.407], [9.227, 3.801, 20.043], [0.399, 5.612, 21.969], [3.899, 7.087, 23.353], [9.742, 10.42, 14.713], [9.152, 9.745, 22.247], [3.887, 8.655, 19.65], [7.7, 7.576, 19.837], [6.048, 0.014, 16.299], [7.53, 3.367, 19.134], [9.424, 6.775, 19.911], [9.149, 5.935, 23.786], [0.4, 1.83, 23.356], [5.653, 9.748, 22.25], [5.487, 7.244, 19.617], [5.651, 5.939, 23.783], [10.431, 8.833, 17.898], [5.668, 3.112, 16.293], [0.948, 6.384, 18.14], [7.404, 0.362, 21.958], [5.651, 3.125, 23.73], [9.152, 3.122, 23.739], [2.15, 9.751, 22.247], [2.148, 8.378, 23.719], [0.4, 8.338, 21.766], [7.402, 7.084, 23.356], [0.4, 0.365, 21.961], [9.151, 4.494, 22.264], [7.411, 3.085, 21.777], [5.647, 8.38, 23.725], [6.934, 5.342, 18.832], [3.902, 8.339, 21.767], [3.886, 5.372, 17.987], [10.204, 3.332, 16.133], [2.508, 7.096, 19.847], [9.657, 8.514, 15.151], [7.059, 1.808, 16.285], [8.675, 6.653, 16.589], [7.406, 8.334, 21.769], [3.9, 5.611, 21.97], [1.916, 7.738, 15.656], [3.905, 0.365, 21.963], [5.651, 4.499, 22.261], [2.153, 3.125, 23.731], [8.507, 10.398, 16.342], [5.629, 3.054, 19.8], [3.418, 10.329, 15.496], [0.399, 7.086, 23.353], [5.223, 10.144, 20.129], [0.112, 7.218, 16.445], [9.15, 0.678, 23.777], [7.5, 8.748, 18.261], [7.403, 5.611, 21.969], [2.148, 4.498, 22.26], [3.903, 3.087, 21.774], [2.253, 2.068, 13.452], [0.916, 3.527, 17.703], [2.411, 3.569, 9.321], [6.948, 4.996, 15.815], [4.013, 8.819, 17.694], [10.271, 1.204, 18.881], [9.106, 9.35, 20.16], [0.103, 1.423, 15.74], [5.486, 6.166, 18.186], [2.667, 8.936, 14.75], [3.849, 3.978, 15.497], [5.948, 6.939, 16.707], [2.37, 5.638, 18.873], [6.733, 8.392, 14.52], [1.99, 4.46, 20.077], [1.723, 0.974, 17.399], [10.248, 3.612, 14.073], [4.464, 10.305, 16.914]]}, "structure_after_r2SCAN": {"cell_angstrom": [10.5, 10.5, 29.0], "elements": "O O O O O Si Si O Si Si Si Si O O O O O O Si O O O Si O Si Si O Si Si O O O O O O Si O O O O Si O O O O Si Si Si O O O Si Si Si O O O O O O O Si O O O Si O O Si Si O O Hf Hf O Hf Hf O Hf O O O O O Hf O O O O Hf O O Hf Hf Hf Hf Hf O Hf O O Hf Hf O O O O O O O O Hf O O Hf O Hf O O O O O Hf O O Hf O O O O O Hf O O O O Hf O Hf O O O Hf O O O Ag Ag O O O O Ge Ge Ag O Ge O O Ag O Ge", "tags": "111000101010110100111100010011000101110011101011010100111101110001110000212121122211121111122121111122212111222222222221211111122122211121121222111111111111111111", "positions_angstrom": [[9.031, 2.065, 11.624], [1.639, 7.692, 10.124], [8.454, 0.252, 13.24], [3.056, 2.138, 5.336], [9.836, 2.84, 7.629], [6.588, 8.017, 8.586], [6.628, 6.132, 11.262], [6.633, 6.939, 7.381], [2.994, 8.244, 9.467], [5.746, 5.693, 6.893], [5.537, 3.242, 11.401], [9.728, 3.36, 6.074], [9.432, 10.064, 10.436], [3.361, 0.108, 12.079], [7.892, 8.933, 8.431], [8.082, 5.584, 11.772], [4.562, 0.267, 6.503], [6.863, 2.815, 7.569], [9.297, 9.5, 8.913], [1.795, 3.749, 11.235], [6.59, 2.318, 12.196], [6.603, 7.146, 9.96], [1.737, 2.535, 6.17], [1.404, 1.349, 7.246], [3.181, 6.99, 6.749], [0.339, 7.07, 9.392], [0.522, 5.616, 8.578], [4.098, 9.515, 7.37], [6.838, 8.351, 12.92], [5.881, 9.492, 12.19], [2.936, 9.624, 8.522], [5.341, 8.984, 8.259], [10.031, 4.957, 6.2], [10.432, 6.24, 13.017], [1.696, 6.51, 6.348], [9.228, 6.7, 12.035], [3.999, 8.45, 10.699], [3.717, 8.426, 13.399], [3.284, 7.019, 8.384], [5.412, 4.876, 8.255], [2.046, 0.664, 12.858], [0.408, 1.676, 9.754], [5.844, 4.78, 11.018], [1.871, 3.975, 6.938], [4.225, 3.354, 12.316], [6.883, 3.196, 5.974], [0.652, 5.09, 13.948], [2.618, 3.523, 12.549], [3.531, 8.483, 6.247], [0.603, 5.516, 15.532], [0.426, 2.668, 5.214], [4.269, 9.239, 12.101], [5.512, 3.273, 8.369], [0.095, 1.511, 8.201], [10.337, 8.317, 8.463], [8.391, 8.05, 12.427], [9.776, 6.891, 10.538], [2.263, 4.75, 13.624], [6.562, 4.777, 5.844], [7.991, 2.364, 14.415], [0.68, 0.591, 12.029], [10.054, 0.996, 10.98], [9.449, 0.382, 8.104], [4.343, 6.039, 6.169], [8.344, 2.953, 5.366], [7.985, 1.789, 12.889], [5.371, 2.665, 9.86], [6.028, 6.976, 12.498], [0.892, 5.282, 7.04], [4.426, 1.811, 6.127], [4.299, 2.592, 7.55], [5.72, 2.302, 5.279], [7.527, 2.004, 23.332], [0.759, 3.019, 19.583], [2.274, 0.861, 23.752], [0.657, 8.165, 19.625], [4.027, 2.011, 23.332], [4.11, 1.248, 17.969], [7.687, 8.414, 16.221], [2.271, 6.114, 23.76], [0.524, 3.264, 21.753], [9.274, 8.554, 23.701], [7.598, 1.558, 18.366], [2.448, 2.018, 19.936], [4.373, 1.755, 19.931], [5.779, 0.86, 23.755], [1.516, 10.107, 14.017], [2.213, 9.665, 20.092], [8.552, 3.462, 17.032], [9.039, 10.569, 18.371], [9.343, 3.968, 20.014], [0.522, 5.789, 21.945], [4.022, 7.264, 23.33], [9.85, 10.572, 14.686], [9.275, 9.922, 22.223], [4.013, 8.804, 19.63], [7.829, 7.757, 19.821], [6.177, 0.129, 16.304], [7.65, 3.505, 19.117], [9.543, 6.951, 19.901], [9.272, 6.112, 23.763], [0.524, 2.007, 23.333], [5.776, 9.925, 22.227], [5.622, 7.394, 19.588], [5.774, 6.116, 23.759], [10.555, 8.982, 17.868], [5.78, 3.225, 16.201], [1.063, 6.541, 18.12], [7.527, 0.539, 21.935], [5.774, 3.302, 23.707], [9.275, 3.299, 23.715], [2.273, 9.928, 22.223], [2.271, 8.555, 23.696], [0.523, 8.515, 21.743], [7.525, 7.261, 23.332], [0.523, 0.542, 21.937], [9.274, 4.671, 22.24], [7.534, 3.262, 21.754], [5.77, 8.557, 23.702], [7.048, 5.463, 18.765], [4.025, 8.516, 21.744], [4.012, 5.531, 17.945], [10.342, 3.467, 16.137], [2.645, 7.247, 19.815], [9.78, 8.676, 15.129], [7.172, 1.929, 16.258], [8.787, 6.807, 16.525], [7.529, 8.511, 21.745], [4.023, 5.788, 21.947], [2.046, 7.86, 15.645], [4.028, 0.542, 21.939], [5.774, 4.676, 22.237], [2.276, 3.302, 23.707], [8.628, 10.558, 16.308], [5.752, 3.192, 19.779], [3.568, 10.463, 15.461], [0.522, 7.263, 23.329], [5.332, 10.301, 20.106], [0.228, 7.37, 16.419], [9.273, 0.856, 23.753], [7.654, 8.89, 18.22], [7.526, 5.788, 21.946], [2.271, 4.675, 22.236], [4.026, 3.264, 21.75], [2.292, 2.144, 13.393], [1.064, 3.69, 17.682], [2.466, 3.546, 9.28], [7.12, 5.132, 15.776], [4.131, 8.955, 17.669], [10.385, 1.381, 18.847], [9.223, 9.53, 20.133], [0.233, 1.56, 15.72], [5.614, 6.317, 18.152], [2.802, 9.064, 14.754], [3.981, 4.176, 15.467], [6.07, 7.093, 16.673], [2.492, 5.792, 18.833], [6.813, 8.558, 14.475], [2.108, 4.634, 20.054], [1.818, 1.045, 17.4], [10.334, 3.728, 14.06], [4.582, 10.447, 16.904]]}, "run_times": ["melt and quench of 2 cells with the learned potential PET-MAD, 64 runs (162 atoms): 2,078 to 6,622 s each on 4 vCPUs (AMD EPYC, Intel Xeon).", "r²SCAN relaxation, 127 runs (162 atoms): 109 to 910 s each on 16 vCPUs (AMD EPYC, Intel Xeon).", "HSE06 single point, 3 runs (162 atoms): 580 to 706 s each on 16 vCPUs (AMD EPYC)."]}